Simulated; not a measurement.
{"film": "amorphous In–Ga–Zn oxide (In:Ga:Zn = 4:1:1)", "defect": "one H in an oxygen vacancy", "method": "Plane-wave PAW DFT in VASP 6.6.1, with the potentials In_d, Ga_d_GW, Zn, O and H, at 450 eV, in a periodic amorphous cell of about 72 metal atoms, made self-consistent at the one k-point (¼, ¼, ¼). Each run begins with a rough one in PBEsol, which in a charged cell gives a BRMIX warning, as it starts from neutral atoms. Every run is a single point at a structure that r²SCAN relaxed in our DFT code, in a cell that a learned potential had quenched. A defect's structure is a minimum from a search about one site. It needn't be the lowest there, nor its charge the stable one. The cell has one defect for about 100 O, and a uniform background cancels any charge. Its O are matched to the perfect film's by the least movement, which also names any vacant site, and a distance from the defect is from the nearest of that site and its H. r²SCAN and LAK are meta-GGAs, and HSE06 is a screened hybrid. A hyperfine coupling, as ESR or ENDOR sees it, is between the cell's one unpaired electron and a nucleus, with the atoms at rest, scalar relativity and no spin–orbit coupling. It has an isotropic (Fermi contact) part and a dipolar one, and its principal values include both. The core's polarisation is included for O, and left out for the metals. The nuclear g-factors are 5.586 for ¹H, −0.758 for ¹⁷O, 1.231 for ¹¹⁵In, 1.344 for ⁶⁹Ga and 0.350 for ⁶⁷Zn, from PySCF's table. An atom's spin is that within its own sphere, so the atoms' spins add up to less than one, and H's small sphere holds only about 37% of a neutral H atom's. The spread is the share of the atoms over which the spin lies, by the participation ratio of their spins' sizes. The pattern's standard deviation is that in field of all the ESR lines together, resolved splittings included, from the couplings of all the cell's In, Ga and H, taken as those isotopes, over all directions, at a g of 2 and in a much greater field. It isn't one line's width, and where one nucleus gives most of it, ESR may see separate lines. In, Ga and Zn count as bonded to O within 2.65, 2.35 and 2.5 Å, and to H within 2.45, 2.2 and 2.25, and H to O within 1.3.", "film's_making": "The film is modelled by 7 cubic, periodic and stoichiometric cells of 174 atoms, with no surface and no hydrogen of their own. A learned potential cooled each from a melt, at 10 K/ps from 1,900 to 700 K, at no pressure. 1 more of this film's cells was dropped for beginning to crystallise. r²SCAN relaxed the cells to zero pressure, though a cube keeps a shear stress of about 1 GPa, and aged them: it put a vacancy (neutral, and +2) or a proton at each O, or a hydride beside each metal atom, relaxed, undid that and relaxed again, and kept any form that was over 0.04 eV lower with no O–O or metal–metal bond. A wider search can still find lower ones. A sputtered or ALD film isn't made so, and its structure may differ.", "known_errors": "Such a form is almost never the stable one, and many sites have none. Of about 2,100, 99% lay over the mean of the two neighbouring charges in HSE06, and a neutral H atom by 1.7 to 3.2 eV. In eight small radicals in r²SCAN, each element's largest principal values were on average within 3% of those of PySCF with all electrons. In another, whose spin lies in a p orbital of O, r²SCAN's isotropic part there was 50% too large, and HSE06's 4%. At a Zn with spin in its d shell, the core's term that is left out can exceed the isotropic coupling. In six defects' cells in r²SCAN, four k-points moved the largest isotropic coupling by at most 3%, though in three the gap closed, so a larger cell, which wasn't tried, might not hold the electron so. LAK's and HSE06's values are at r²SCAN's structure, and would differ at their own. No second code has repeated a film.", "lab_check": "Against the largest principal values at ten nuclei, of interstitial Zn in ZnSe, H in CaF₂, muonium in MgO and the radicals ZnH, GaO and InO, HSE06's median miss was 5%, with eight within 30%, which passes our bars of 15% and three quarters. r²SCAN's was 5%, and LAK's 6%. But the only Ga and In among them, in GaO and InO, were 46 and 68% too small in HSE06, 30 and 44% in r²SCAN, and 10 and 12% in LAK. We found no measured coupling of a vacancy, or in a film.", "series": "Hyperfine couplings: single H atoms in oxygen vacancies in amorphous In–Ga–Zn oxide (In:Ga:Zn = 4:1:1)", "cell": {"name": "cell 3, site 84", "atoms_with_no_defect": "In48 Ga12 Zn12 O102", "side_Å": 13.18, "film's_density_g/cm³": 6.37}, "charge": "0", "hydrogen_is": "H on metal", "metals_about_the_vacant_site_in_the_perfect_film": "In3Ga", "atoms_within_4_Å_of_the_defect_or_described_below,_by_their_numbers_in_this_cell,_xyz_in_Å": "the vacant site: -0.04 -0.45 -0.65; H 173: 0.00 0.00 0.00; In 10: -1.72 0.19 0.49; In 16: 0.32 1.74 -1.55; O 93: 1.92 -1.97 0.20; Ga 58: -0.28 -0.84 -3.26; O 152: -1.47 2.13 -0.63; In 22: 2.61 -0.08 0.63; O 80: -0.85 -1.28 2.21; O 105: 0.20 -2.41 -2.48; O 103: 2.22 1.27 -0.91; O 74: -2.99 -0.68 -0.82; O 110: 1.65 0.71 2.41; In 46: 0.32 -2.76 1.25; Zn 66: 1.98 -2.39 -1.80; O 95: -0.53 -3.98 -0.19; Ga 57: -1.01 -3.77 -1.98; O 172: -3.10 1.20 1.74; O 154: 0.98 3.64 -0.40; Zn 64: 0.86 2.68 2.79; In 47: 0.35 -0.02 3.95; O 161: 1.11 -0.41 -4.44; In 34: 2.17 -2.17 -5.04; O 146: -1.64 -1.11 -4.45", "electrons": "one more than O²⁻, OH⁻, H⁻ and H₂ need", "spin's_spread": {"r²SCAN": 0.038, "LAK": 0.038, "HSE06": 0.035}, "atom_with_the_most_spin_in_its_sphere": {"r²SCAN": "Ga 58", "LAK": "Ga 58", "HSE06": "Ga 58"}, "nuclei,_which_are_any_H_and_the_atoms_with_the_most_spin_or_contact_density": [{"nucleus": "¹H of atom 173", "neighbours_(and_how_many_O_each_metal_has)": "In at 1.80 Å (4 O), In at 2.35 Å (4 O); nearest O at 2.66 and 2.70 Å", "spin_in_s,_p_and_d": {"r²SCAN": "0.013 0.000 0.000", "LAK": "0.013 0.000 0.000", "HSE06": "0.012 0.000 0.000"}, "isotropic_coupling_MHz": {"r²SCAN": 52.3, "LAK": 50.7, "HSE06": 44.9}, "principal_values_MHz": {"r²SCAN": [49.5, 50.4, 57.0], "LAK": [47.9, 48.9, 55.3], "HSE06": [41.8, 42.7, 50.1]}}, {"nucleus": "⁶⁹Ga of atom 58", "neighbours": "O at 1.82, 1.83 and 1.88 Å; nearest metal Ga at 2.98 Å", "from_the_defect_Å": 2.65, "in_the_perfect_film": "O at 1.83, 1.92, 1.96, 1.98 and 2.08 Å; nearest metal Ga at 2.78 Å", "moved_from_there_Å": 1.74, "spin_in_s,_p_and_d": {"r²SCAN": "0.095 0.116 0.007", "LAK": "0.098 0.116 0.005", "HSE06": "0.096 0.118 0.009"}, "isotropic_coupling_MHz": {"r²SCAN": 1815, "LAK": 1890, "HSE06": 1811}, "principal_values_MHz": {"r²SCAN": [1739, 1741, 1966], "LAK": [1809, 1811, 2050], "HSE06": [1733, 1735, 1965]}}, {"nucleus": "¹⁷O of atom 161", "neighbours_(and_how_many_O_each_metal_has)": "Ga at 1.87 Å (4 O), Ga at 1.88 Å (3 O), In at 2.15 Å (5 O)", "from_the_defect_Å": 3.97, "in_the_perfect_film": "Ga at 1.83 Å (4 O), In at 2.08 Å (5 O), In at 2.09 Å (5 O)", "moved_from_there_Å": 0.81, "spin_in_s,_p_and_d": {"r²SCAN": "0.005 0.054 0.000", "LAK": "0.005 0.055 0.000", "HSE06": "0.005 0.052 0.000"}, "isotropic_coupling_MHz": {"r²SCAN": -45.4, "LAK": -47.5, "HSE06": -44.8}, "principal_values_MHz": {"r²SCAN": [-34.1, -34.6, -67.6], "LAK": [-36.7, -37.0, -68.9], "HSE06": [-33.4, -34.1, -66.8]}}, {"nucleus": "¹⁷O of atom 146", "neighbours_(and_how_many_O_each_metal_has)": "Ga at 1.82 Å (3 O), In at 2.15 Å (5 O), In at 2.24 Å (6 O), In at 2.37 Å (6 O)", "from_the_defect_Å": 4.18, "in_the_perfect_film": "Ga at 1.83 Å (5 O), In at 2.09 Å (6 O), In at 2.18 Å (5 O)", "moved_from_there_Å": 1.89, "spin_in_s,_p_and_d": {"r²SCAN": "0.003 0.052 0.000", "LAK": "0.004 0.055 0.000", "HSE06": "0.004 0.050 0.000"}, "isotropic_coupling_MHz": {"r²SCAN": -29.7, "LAK": -31.6, "HSE06": -27.9}, "principal_values_MHz": {"r²SCAN": [-18.9, -19.2, -51.0], "LAK": [-20.9, -21.3, -52.6], "HSE06": [-17.5, -17.9, -48.5]}}, {"nucleus": "¹¹⁵In of atom 16", "neighbours": "O at 2.05, 2.06, 2.06 and 2.32 Å; H at 2.35 Å; nearest metal Ga at 3.15 Å", "from_the_defect_Å": 2.35, "in_the_perfect_film": "O at 2.05, 2.11, 2.14, 2.18 and 2.23 Å; nearest metal Ga at 3.06 Å", "moved_from_there_Å": 0.49, "spin_in_s,_p_and_d": {"r²SCAN": "0.011 0.027 0.014", "LAK": "0.008 0.028 0.014", "HSE06": "0.014 0.029 0.014"}, "isotropic_coupling_MHz": {"r²SCAN": 312, "LAK": 254, "HSE06": 349}, "principal_values_MHz": {"r²SCAN": [270, 275, 389], "LAK": [212, 216, 335], "HSE06": [306, 309, 433]}}, {"nucleus": "¹¹⁵In of atom 10", "neighbours": "O at 2.02, 2.12, 2.25 and 2.43 Å; H at 1.80 Å; nearest metal In at 3.27 Å", "from_the_defect_Å": 1.8, "in_the_perfect_film": "O at 2.11, 2.14, 2.23, 2.25, 2.30 and 2.34 Å; nearest metal Ga at 3.10 Å", "moved_from_there_Å": 0.4, "spin_in_s,_p_and_d": {"r²SCAN": "0.004 0.005 0.001", "LAK": "0.004 0.006 0.001", "HSE06": "0.005 0.005 0.001"}, "isotropic_coupling_MHz": {"r²SCAN": 124, "LAK": 117, "HSE06": 128}, "principal_values_MHz": {"r²SCAN": [117, 117, 138], "LAK": [110, 110, 130], "HSE06": [121, 121, 141]}}, {"nucleus": "¹¹⁵In of atom 34", "neighbours": "O at 2.05, 2.14, 2.15, 2.17 and 2.19 Å; nearest metal In at 3.25 Å", "from_the_defect_Å": 5.21, "in_the_perfect_film": "O at 2.05, 2.09, 2.11, 2.13 and 2.27 Å; nearest metal Zn at 3.20 Å", "moved_from_there_Å": 0.16, "spin_in_s,_p_and_d": {"r²SCAN": "0.002 0.002 0.001", "LAK": "0.002 0.002 0.001", "HSE06": "0.002 0.002 0.001"}, "isotropic_coupling_MHz": {"r²SCAN": 67.4, "LAK": 55.9, "HSE06": 59.0}, "principal_values_MHz": {"r²SCAN": [64.5, 64.6, 73.0], "LAK": [52.9, 53.0, 61.7], "HSE06": [56.2, 56.2, 64.7]}}], "ESR_pattern's_standard_deviation_mT": {"whole": {"r²SCAN": 81.3, "LAK": 81.6, "HSE06": 82.7}, "without_the_nucleus_that_adds_most": {"r²SCAN": 36.5, "LAK": 30.8, "HSE06": 39.8}}, "run_times": ["r²SCAN single point with spin, and hyperfine couplings, in VASP (174 atoms): 2,921 s on 16 vCPUs (AMD EPYC).", "LAK single point with spin, and hyperfine couplings, in VASP (174 atoms): 3,173 s on 16 vCPUs (AMD EPYC).", "HSE06 single point with spin, and hyperfine couplings, in VASP (174 atoms): 3,484 s on 32 vCPUs (AMD EPYC)."]}